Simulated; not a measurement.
{"formula": "Ca6Te5Se", "space_group": "C2/m", "property": "band gap", "method": {"name": "HSE06, without phonons or spin–orbit coupling, but for the values that name the coupling", "program": "dft", "known_error": "In our tests on 150 semiconductors to which it gave 1 to 4 eV, HSE06 missed the measured gap by 0.3 eV on average, and was up to about 1 eV too narrow in ionic ones."}, "notes": ["The change that spin–orbit coupling makes to the gap is from HSE06 made self-consistent with it.", "In our tests on 16 gaps under 4 eV, HSE06 with the coupling was 0.2 eV narrower than measured on average, and it can be 1 eV narrower in an ionic crystal.", "Coordinates of k are in the reciprocal axes of the conventional cell."], "values": {"band_gap_eV": 2.33, "gap_type": "indirect", "valence_top_at": "Γ", "conduction_bottom_at": "zone-boundary point k = (0.5, 0.5, −0.5)", "least_direct_gap_eV": 3.02, "least_direct_gap_at": "zone-boundary point k = (0, 1, 0)", "band_gap_with_spin_orbit_eV": 2.05, "least_direct_gap_with_spin_orbit_eV": 2.86}, "structure": {"cell": {"a": 7.69, "b": 13.314, "c": 7.684, "beta": 109.51}, "sites": [["Ca", "4i", 0.2599, 0, 0.7449], ["Ca", "8j", 0.2421, 0.3391, 0.7439], ["Te", "2a", 0, 0, 0], ["Te", "4g", 0, 0.3307, 0], ["Te", "4h", 0, 0.1664, 0.5], ["Se", "2d", 0, 0.5, 0.5]], "relaxed_in": "r²SCAN+rVV10", "starting_structure": "a calculated one from the Alexandria database"}, "ground_state": {"method": "r²SCAN+rVV10", "program": "dft", "energy_above_hull_meV_per_atom": 13, "band_gap_eV": 1.91, "band_gap_with_spin_orbit_eV": 1.66, "magnetic_order": "none"}, "run_times": {"this_property": ["HSE06 single point with band energies, 3 runs (12 atoms): from 18 s (3×3×3 k-mesh, bands at 3 k-points) to 24 s (18 k-points, bands at 2 k-points) on 16 vCPUs (AMD EPYC), summing to 60 s.", "HSE06+SOC single point with band energies (12 atoms, 18 k-points, bands at 2 k-points): 82 s on 32 vCPUs (AMD EPYC).", "Together these used 60 vCPU-minutes."]}}